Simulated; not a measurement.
{"fragment": "MoOF4", "formula": "MoOF4", "face": "Mo(111)", "about": "Part of a network of reactions for the thermal atomic layer deposition of Mo on itself. The slab was cut from the crystal at rev-vdW-DF2's lattice (a = 3.149 Å), and is 9.7 Å thick, with its lowest 50% of atoms held. In rev-vdW-DF2 its surface energy is 8% above that of the lowest face that was tried, (110). In rev-vdW-DF2's tests of this slab with Cl, CO and an adatom, a finer k-mesh than the energies' moved an energy of adsorption by up to 0.03 eV (1.5%), a wider cell (where the site was the same) by 0.010 eV (0.6%), and more held layers by 0.06 eV (3.7%), where the percentages are of those energies' mean size.", "method": "Plane-wave PAW DFT. rev-vdW-DF2 made the structures and vibrations, from starts that learned potentials proposed, and r²SCAN+rVV10, optB88-vdW and RPBE are single points on those structures. optB88-vdW is close kin to rev-vdW-DF2, so their agreement shows little, and RPBE has no dispersion, so it binds large fragments too weakly. A star marks what is adsorbed. Each fragment is alone in its cell on a clean face, where a film that grows is crowded and rough. Energies are electronic, with no zero-point energy unless they say so. The slab is Mo84, with its lowest 42 atoms held, in a cell of 1.20 nm² by 25 Å, with a dipole correction. Its k-mesh is 2×2 shifted for structures and 3×3 shifted for energies, which are extrapolated from a Gaussian smearing of 0.2 eV. Each energy had a search for lower electronic states. rev-vdW-DF2's also tested for a magnet, and the other methods have spin only where it found one. Free molecules and solids were relaxed in rev-vdW-DF2 too, in cells and meshes of their own, and each method has one cutoff for them and the slab. Atoms count as bonded within 1.22 times the sum of their covalent radii plus 0.1 Å, and hollows of different stacking aren't told apart. Wavenumbers are with the slab held still, so by the reduced mass the stretch of a bond to one of its atoms is too low, by up to about half where that atom is much the lighter.", "search": "The learned potential PET-MAD relaxed 112 starts, which were made by bringing the free molecule down onto the face, and as that could put its centre on the slab, 72 more that were docked. It then tried 96 changes to the lowest. Another learned potential relaxed 144 more starts. DFT relaxed 5 of the proposed structures.", "known_errors": ["Against 9 binding energies of H, O and small molecules on Ru, Rh and Ir, derived from measurements, the mean absolute error was 0.33 eV (29% of the mean size) in rev-vdW-DF2, 0.49 (43%) in r²SCAN+rVV10, 0.33 (29%) in optB88-vdW and 0.29 (25%) in RPBE. In rev-vdW-DF2, all of them were too strong. RPBE's error is mostly that of NH₃ and two alkanes, which it binds too weakly or not at all. In rev-vdW-DF2, 7 differences between them of over 0.2 eV (0.61 on average) were 25% off, and 100% had the right sign. So rev-vdW-DF2 missed our pass mark (0.2 eV and 25%, with differences under 50% off and 85% right in sign). Trends between faces are barely tested. No measured case had a halogen, a precursor or a large ligand, or was on Mo or a compound.", "In all 26 whole reactions that were checked against tabulated enthalpies (of metal halides, carbonyls and RuO₄), all four methods put the way from the gaseous precursor to the film too far uphill, by a mean 1.6 to 1.9 eV a molecule (47% to 57% of the mean size). Their spread doesn't show this error, and how it's shared among the steps is unknown.", "A random 75 early fragments were searched again, about three times as hard and from another seed. In rev-vdW-DF2 that found a state over 0.1 eV lower (3% of a mean formation energy) in 6 of them, by at most 0.8 eV. The larger ones among them had had about 50 to 65 starts on PET-MAD, where later ones have 112."], "first_starts_that_became_something_else_on_PET-MAD": {"MoOF3* + F*": 24, "MoOF2* + 2 F*": 1}, "adsorption_energy_eV": {"reaction": "MoOF4(g) → MoOF4*", "rev-vdW-DF2": -4.67, "r²SCAN+rVV10": -5.41, "optB88-vdW": -4.71, "RPBE": -3.18, "range": "2.23 eV, 50% of their mean size (0.74 eV without RPBE)", "signs": "agree"}, "formation_energy_eV": {"reaction": "Mo(solid) + 4 HF(g) + H2O(g) → MoOF4* + 3 H2(g)", "rev-vdW-DF2": -5.93, "r²SCAN+rVV10": -6.65, "optB88-vdW": -6.36, "RPBE": -4.45, "range": "2.20 eV, 38% of their mean size (0.72 eV without RPBE)", "signs": "agree"}, "desorption": {"about": "Whole, by detailed balance with an ideal gas, assuming that every collision sticks with no barrier, on 15 sites a nm². It may react sooner. The adsorbate's atoms vibrate harmonically on a rigid slab, with imaginary modes and those under 50 cm⁻¹ raised to that, which understates the entropy of what is loosely bound.", "°C": [200, 300, 400], "rev-vdW-DF2_zero_point_change_on_adsorbing_eV": -0.01, "free_energy_of_adsorption_at_10_Pa_eV": {"rev-vdW-DF2": [-3.3, -3.03, -2.75], "r²SCAN+rVV10": [-4.04, -3.76, -3.49], "optB88-vdW": [-3.34, -3.07, -2.79], "RPBE": [-1.82, -1.54, -1.26]}, "log10_rate_constant_per_s": {"rev-vdW-DF2": [-31.4, -22.9, -16.9], "r²SCAN+rVV10": [-39.3, -29.4, -22.4], "optB88-vdW": [-31.9, -23.2, -17.2], "RPBE": [-15.6, -9.8, -5.8], "range": [23.7, 19.6, 16.6], "range_without_RPBE": [7.9, 6.5, 5.5]}}, "in_rev-vdW-DF2": {"bonded": "Mo to 7 Mo; F to 1 Mo (×2); F to 2 Mo; O to 2 Mo", "bonds_to_the_slab_Å": {"Mo1–Mo(s)": [2.69, 2.88, 2.97, 3.03, 3.1, 3.25, 3.41], "F3–Mo(s)": [2.03], "F4–Mo(s)": [2.02], "F5–Mo(s)": [2.21, 2.27], "O6–Mo(s)": [2.03, 2.07]}, "own_bonds_Å": {"Mo1–F2": 1.9, "Mo1–F3": 2.09, "Mo1–F4": 2.15, "Mo1–F5": 2.18, "Mo1–O6": 2.02}, "bader_charge_e": -2.07, "bader_charges_e": {"Mo1": 1.57, "F2": -0.58, "F3": -0.66, "F4": -0.68, "F5": -0.7, "O6": -1.02}, "work_function_eV": {"clean": 4.27, "with_it": 5.24}, "d_band_centre_of_the_bonded_atoms_when_clean_eV": -0.17, "largest_move_of_a_slab_atom_Å": 0.19, "wavenumbers_cm-1": "72 82 127 142 156 179 190 211 300 309 343 351 381 441 451 461 525 590", "poses_and_their_eV_above_it_on_the_structures_mesh": [["Mo to 7 Mo; F to 1 Mo (×2); F to 2 Mo; O to 2 Mo", 0.0], ["Mo to 7 Mo; F to 1 Mo (×2); F to 2 Mo; O to 2 Mo", 0.03], ["Mo to 7 Mo; F to 2 Mo (×2); F to 1 Mo; O to 2 Mo", 0.04], ["Mo to 7 Mo; F to 1 Mo; F to 2 Mo (×2); O to 1 Mo", 0.27]], "structure_Å": "Mo1 0.00 0.00 1.33; F2 0.45 -0.02 3.17; F3 -1.46 -1.33 2.00; F4 -0.97 1.80 2.00; F5 1.72 1.33 1.41; O6 1.16 -1.65 1.23; Mo(s) -0.16 0.10 -1.54; Mo(s) -2.67 0.58 -0.71; Mo(s) 1.51 2.08 -0.65; Mo(s) 0.64 -2.33 -0.61; Mo(s) -1.99 -1.84 0.12; Mo(s) -1.11 2.55 0.12; Mo(s) 2.36 -0.40 0.10"}, "doubts": ["Some of these results are doubtful; see the notes after them."], "notes_on_the_results": {"doubts": ["In DFT 1 of its 5 starts didn't stay whole, and the lowest of those became MoOF2* + 2 F*, so this minimum may be a high and short-lived one, whose energy is no guide to how strongly the face binds it."]}, "run_times": ["a search for a fragment's poses with the learned potential PET-MAD (90 atoms): 1,606 s on 16 vCPUs (Intel Xeon).", "relaxations with a learned potential, and not DFT (90 atoms): 36 s on one shared H100.", "rev-vdW-DF2 relaxation of a slab, 6 runs (84 to 90 atoms): 71 to 746 s each on 16 vCPUs (AMD EPYC, Intel Xeon).", "rev-vdW-DF2 single point on a slab, with a search for lower electronic states, 4 runs (84 to 90 atoms): 55 to 1,055 s each on 16 vCPUs (AMD EPYC, Intel Xeon).", "r²SCAN+rVV10 single point on a slab, with a search for lower electronic states, 2 runs (84 to 90 atoms): 183 to 217 s each on 16 vCPUs (AMD EPYC).", "optB88-vdW single point on a slab, with a search for lower electronic states, 2 runs (84 to 90 atoms): 81 to 218 s each on 16 vCPUs (Intel Xeon).", "RPBE single point on a slab, with a search for lower electronic states, 2 runs (84 to 90 atoms): 58 to 168 s each on 16 vCPUs (AMD EPYC, Intel Xeon).", "rev-vdW-DF2 force constants of an adsorbate by finite differences in the DFT code (90 atoms): 854 s on 16 vCPUs (AMD EPYC)."]}